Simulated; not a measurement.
{"formula": "YZr2Cu", "space_group": "Immm", "property": "relaxed structure and formation energy", "method": {"name": "r²SCAN", "program": "dft", "known_error": "On alloys and other crystals with few anions or none in our tests, it missed measured formation enthalpies by 0.05 eV per atom and volumes by 1.5% on average. Its competing phases and elements may have used any of our builds. Put on one zero, their energies agreed within 0.13 meV per atom in nine of ten, but about one magnetic run in fifty ended in another state."}, "notes": ["A learned potential took the relaxation's first steps, and DFT finished it. No distortion of lower symmetry was looked for, except any that an order of spins or orbitals brings, so the crystal may be unstable against one.", "The hull is built from a list of measured and predicted phases of these elements, in the same method. Most of those were relaxed by a learned potential and then loosely by DFT, which in a few left the potential's cell as it was.", "In our tests the cohesive energies of 22 transition metals missed by 0.4 eV per atom on average, and a compound carries its elements' errors in proportion.", "The states at the Fermi level are averaged over about 0.1 eV.", "The formation energy is relative to hcp Y (ferromagnetic in r²SCAN, unlike the real metal; the moments lower that metal by about 40 meV per Y atom), ω-Zr (lower in r²SCAN than its usual form) and fcc Cu.", "Our list of phases has no other structure of this formula, so none was compared."], "structure": {"cell": {"a": 3.32, "b": 4.962, "c": 10.8}, "sites": [["Y", "2a", 0, 0, 0], ["Zr", "4j", 0.5, 0, 0.2898], ["Cu", "2c", 0.5, 0.5, 0]], "relaxed_in": "r²SCAN", "before_relaxation": {"source": "a calculated one from the Alexandria database", "space_group": "Immm", "cell": {"a": 3.322, "b": 4.989, "c": 10.836}, "sites": [["Y", "2a", 0, 0, 0], ["Zr", "4j", 0.5, 0, 0.2876], ["Cu", "2c", 0.5, 0.5, 0]]}}, "values": {"formation_energy_eV_per_atom": -0.041, "energy_above_hull_meV_per_atom": 80, "cohesive_energy_eV_per_atom": 4.89, "band_gap_eV": 0.0, "states_at_fermi_level_per_eV_per_atom": 0.88, "unenhanced_sommerfeld_coefficient_mJ_per_K2_per_mol_of_atoms": 2.06, "density_g_per_cm3": 6.25, "volume_Å3_per_atom": 22.24, "magnetic_order": "none", "dimensions_of_bonding": 3, "is_polar": false, "nearest_neighbours_Å": {"Zr–Cu": 2.81, "Y–Cu": 2.99}, "neighbours": {"Y": "4 Cu at 2.99 Å, 2 Y at 3.32 Å and 8 Zr (4 at 3.36 and 4 at 3.54 Å)", "Zr": "2 Cu at 2.81 Å (72° apart), 6 Zr (4 at 3.11 and 2 at 3.32 Å) and 4 Y (2 at 3.36 and 2 at 3.54 Å)", "Cu": "4 Zr at 2.81 Å, 4 Y at 2.99 Å and 2 Cu at 3.32 Å"}, "lowest_mixture_of_other_formulas": [{"formula": "YCu", "space_group": "Pnma", "share_of_atoms": 0.5, "formation_energy_eV_per_atom": -0.242, "structure_is_from": "the Materials Project"}, {"formula": "Zr", "share_of_atoms": 0.5}], "energy_above_that_mixture_meV_per_atom": 80}, "notes_on_the_results": {"notes": ["No lower state came from starting with parallel or opposed spins."]}, "run_times": {"relaxation_and_ground_state": ["The learned potential PET-MAD, first guess at the structure, which DFT may not use (4 atoms): 15 s on 4 vCPUs (AMD EPYC).", "r²SCAN single point, 13 runs: from 8 s (4 atoms, 120 k-points, spin-polarised) to 29 s (8 atoms, 216 k-points, spin-polarised, light settings) on 4 vCPUs (Intel Xeon), summing to 4.0 min.", "r²SCAN single point, 3 runs (8 atoms, spin-polarised, light settings): from 8 s to 11 s (both of those: 240 k-points) on 16 vCPUs, summing to 28 s.", "r²SCAN relaxation (4 atoms, 432 k-points, 6 steps): 21 s on 4 vCPUs (Intel Xeon).", "r²SCAN relaxation (4 atoms, 2,560 k-points, 4 steps): 12 s on 16 vCPUs (AMD EPYC).", "r²SCAN single point with band energies (4 atoms, 480 k-points, bands at 408 k-points): 35 s on 4 vCPUs (Intel Xeon).", "Together these used 31 vCPU-minutes."]}}